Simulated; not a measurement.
{"formula": "LaPO4", "space_group": "P6_222", "property": "refractive index and optical absorption", "method": {"name": "r²SCAN by independent particles, moved to HSE06's gap, without excitons, local fields, phonons or spin–orbit coupling", "program": "dft", "known_error": "In our tests on 54 crystals with direct gaps over 1.2 eV, it missed the refractive index measured below the gap by 3% on average, while Abbe numbers were about a quarter too high, and absorption near the edge was often only half the measured."}, "notes": ["r²SCAN misplaces the f levels of La, so the transitions from or to them are unreliable.", "The onsets share the error of HSE06's gap. In our tests on 19 crystals other than halides to which it gave over 6 eV, HSE06 missed the measured gap, mostly an edge of absorption, by 0.65 eV on average, and was usually too narrow.", "The remaining notes are on the crystal's structure and ground state.", "A real form can lie above another if it is made at high pressure or temperature. DFT can also misrank two forms, as r²SCAN puts rutile above anatase, and hcp Co above bcc.", "The gap in r²SCAN is typically 20 to 30% too narrow, by our tests."], "structure": {"cell": {"a": 7.239, "c": 6.464}, "sites": [["La", "3c", 0.5, 0, 0], ["P", "3d", 0.5, 0, 0.5], ["O", "12k", 0.136, 0.4477, 0.3121]], "relaxed_in": "r²SCAN", "starting_structure": "a calculated one from the Materials Project"}, "values": {"refractive_index_at_long_wavelengths": 1.64, "electronic_permittivity": 2.68, "refractive_index_at_589_nm": 1.65, "refractive_index_at_589_nm_by_polarisation": {"across c": 1.63, "along c": 1.68}, "birefringence_at_long_wavelengths": 0.047, "birefringence_at_589_nm": 0.049, "abbe_number": 64, "onset_of_direct_absorption_at_1_per_μm_eV": 7.07, "onset_above_band_gap_eV": 0.03, "onset_of_direct_absorption_at_10_per_μm_eV": 7.2, "direct_absorption_at_589_nm_per_μm": 0, "efficiency_of_an_ideal_solar_cell_0.5_μm_thick_by_direct_absorption_percent": 0.0}, "measured": ["Measured on LaPO4 (monazite, P21/c): refractive index 1.84 (at 589 nm, greatest principal value).", "Measured on LaPO4 (monazite, P21/c): refractive index 1.785 (at 589 nm, least principal value)."], "ground_state": {"method": "r²SCAN", "program": "dft", "energy_above_hull_meV_per_atom": 36, "magnetic_order": "none"}, "notes_on_the_results": {"notes": ["Every transition is moved up by 1.43 eV, which makes the least direct gap 7.04 eV, as in HSE06. That is also its band gap.", "The transition across r²SCAN's least direct gap, at Γ, is weak: its Kane energy 2|p|²/m is 0.13 eV, as a mean over polarisations (0.20 across c and 0.01 along c). That is summed over the 6 transitions within about 0.03 eV of the lowest. The first transition at that point whose mean Kane energy is 1 eV or more lies 1.65 eV higher.", "The polarisations' onsets lie close together: their spread, from where one reaches 1 per μm to where all do, is 0.05 eV.", "Up to 14 eV, the mean ε₂, smoothed, has peaks of 1.2 at 7.4 eV, 3.0 at 10.4 eV and 3.6 at 11.4 eV.", "The remaining notes are on the crystal's structure and ground state.", "The crystal lies 36 meV per atom above another structure of this formula, a measured one (COD 9001647) in space group P2_1/c."]}, "run_times": {"this_property": ["HSE06 single point with band energies (18 atoms, 3×3×3 k-mesh, bands at 4 k-points): 17 s on 16 vCPUs (AMD EPYC).", "r²SCAN single point with independent-particle optics, 2 runs (18 atoms, 80 k-points): 17 s (1 k-point for the optics, 77 empty bands) and 7.1 min (101 empty bands) on 4 vCPUs (AMD EPYC).", "Together these used 34 vCPU-minutes."]}}